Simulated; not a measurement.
{"formula": "GaC5NH5I3", "space_group": "P-1", "property": "orbital make-up of the electronic states", "method": {"name": "r²SCAN+rVV10, with Löwdin's projections of the states", "program": "our DFT code", "known_error": "In our tests on 61 crystals, our DFT code and VASP agreed within 0.05 eV on a centre and 1 point on a share nine times in ten, but another choice of orbitals often changes a share by 10 to 60% of itself, and typically moves a centre by 0.1 eV, or by 0.3 for an early metal's d and 0.7 for a metal's p."}, "notes": ["Our DFT code projects the states on free atoms' orbitals, made orthogonal by Löwdin's method, and our own script averages over energy, so counts and shares are approximate.", "A shell's centre is the mean energy of the middle 80% of its filled states, over all its element's atoms, and its marks are the means around their 10% and 90% points. Its count includes its share of the bonds, so a formally empty shell has one too.", "Energies are from the valence-band top, and states are counted down to −12 eV, or −17 for Ga 4s. A shell may have gaps between its marks, so its centre is a mean and needn't be a level. Weight in a distant band can pull a mark far out, and the centre too.", "The shares of the highest filled and the lowest empty state are means over any states that are degenerate with them. Those within 0.3 eV can differ, since a flatter band nearby can outweigh that state.", "The rest of the states lies in shells that aren't named, such as most elements' outer s, or in no orbital, as between the atoms.", "These states are calculated without spin–orbit coupling, which would split I 5p.", "The remaining notes are on the crystal's structure and ground state.", "In a crystal of molecules, the gap in r²SCAN+rVV10 was typically 35 to 45% narrower than by G₀W₀ in our tests.", "With spin–orbit coupling a gap in r²SCAN+rVV10 is usually too narrow, so it needn't be nearer the real one than the gap without."], "caution": "Some of these results are doubtful; see the notes after them.", "values": {"filled_shells": {"N 2p": {"electrons_per_atom": 3.5, "centre_eV": -5.61, "lower_mark_eV": -10.7, "upper_mark_eV": -2.3}, "H 1s": {"electrons_per_atom": 0.7, "centre_eV": -6.2, "lower_mark_eV": -10.5, "upper_mark_eV": -3.5}, "Ga 4s": {"electrons_per_atom": 1.0, "centre_eV": -6.85, "lower_mark_eV": -12.0, "upper_mark_eV": -4.2}, "Ga 4p": {"electrons_per_atom": 1.6, "centre_eV": -4.78, "lower_mark_eV": -11.4, "upper_mark_eV": -1.5}, "C 2p": {"electrons_per_atom": 2.8, "centre_eV": -5.26, "lower_mark_eV": -10.2, "upper_mark_eV": -1.7}, "I 5p": {"electrons_per_atom": 5.3, "centre_eV": -1.04, "lower_mark_eV": -2.9, "upper_mark_eV": -0.2}}, "shares_within_0.3_eV_of_the_valence_band_top_percent": {"I 5p": 97, "C 2p": 1, "the rest": 1}, "shares_within_0.3_eV_of_the_conduction_band_bottom_percent": {"C 2p": 68, "N 2p": 21, "I 5p": 3, "Ga 4p": 1, "Ga 4s": 1, "the rest": 5}, "shares_of_the_highest_filled_state_percent": {"I 5p": 96, "C 2p": 1, "Ga 4p": 1, "N 2p": 1, "the rest": 1}, "shares_of_the_lowest_empty_state_percent": {"C 2p": 68, "N 2p": 20, "I 5p": 2, "Ga 4p": 2, "Ga 4s": 1, "the rest": 6}}, "structure": {"cell": {"a": 7.166, "b": 8.897, "c": 9.736, "alpha": 74.27, "beta": 79.43, "gamma": 67.91}, "sites": [["N", "2i", 0.2118, 0.4282, 0.2705], ["H", "2i", 0.0646, 0.3689, 0.1395], ["H", "2i", 0.2902, 0.0733, 0.1748], ["H", "2i", 0.3708, 0.4685, 0.4058], ["H", "2i", 0.3893, 0.8232, 0.5487], ["H", "2i", 0.4286, 0.0255, 0.6671], ["Ga", "2i", 0.0389, 0.6685, 0.2164], ["C", "2i", 0.1879, 0.3205, 0.2073], ["C", "2i", 0.3134, 0.1561, 0.2283], ["C", "2i", 0.36, 0.3764, 0.3571], ["C", "2i", 0.4683, 0.1021, 0.3166], ["C", "2i", 0.4914, 0.2138, 0.3821], ["I", "2i", 0.0503, 0.8071, 0.4092], ["I", "2i", 0.2066, 0.765, 0.9745], ["I", "2i", 0.3128, 0.3293, 0.7944]], "relaxed_in": "r²SCAN+rVV10", "starting_structure": "a measured one from the Crystallography Open Database"}, "ground_state": {"method": "r²SCAN+rVV10", "program": "our DFT code", "energy_above_hull_meV_per_atom": 135, "magnetic_order": "none"}, "notes_on_the_results": {"notes": ["What a shell has below the lowest energy that is counted, as in the 2s bands of N, O and F, is left out, so its count can be short. That limit may run through a band here, so the marks and centres of N 2p, H 1s, Ga 4p and C 2p may depend on it."]}, "run_times": {"this_property": ["Our DFT code, r²SCAN+rVV10 single point with density of states (30 atoms, 36 k-points, 378-point k-mesh for the density of states): 63 s on 16 vCPUs (AMD EPYC)."]}}